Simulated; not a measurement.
{"fragment": "SiCl3OC(CH3)(CHC(CH3)(O))", "formula": "SiC5H7O2Cl3", "face": "ScSi(010)", "about": "Part of a network of reactions for the thermal atomic layer deposition of ScSi on itself. The slab was cut from the crystal at rev-vdW-DF2's lattice (a = 3.975, b = 9.870, c = 3.658 Å), and is 7.6 Å thick, with its lowest 50% of atoms held and Sc and Si outermost. In rev-vdW-DF2 it had the lowest surface energy of 26 endings of 9 low-index faces that aren't polar, each in its smallest cell, at chemical potentials midway between those of the film's equilibria with its two neighbouring solids. In rev-vdW-DF2's tests of this slab with Cl, CO and an adatom, a finer k-mesh than the energies' moved an energy of adsorption by up to 0.01 eV (0.6%), a wider cell (where the site was the same) by 0.007 eV (0.3%), and more held layers by 0.02 eV (1.1%), where the percentages are of those energies' mean size. Its low work function can bring the program's warning of density in the vacuum, but 7.5 Å more vacuum moved the energies of HN(CH₃)₂, CH₃ and Br by at most 0.001 eV (0.1% of their binding).", "method": "Plane-wave PAW DFT. rev-vdW-DF2 made the structures and vibrations, from starts that learned potentials proposed, and r²SCAN+rVV10, optB88-vdW and RPBE are single points on those structures. optB88-vdW is close kin to rev-vdW-DF2, so their agreement shows little, and RPBE has no dispersion, so it binds large fragments too weakly. A star marks what is adsorbed. Each fragment is alone in its cell on a clean face, where a film that grows is crowded and rough. Energies are electronic, with no zero-point energy unless they say so. The slab is Sc44Si44, with its lowest 44 atoms held, in a cell of 1.60 nm² by 25 Å, with a dipole correction. Its k-mesh is 2×2 shifted for structures and 2×2 shifted for energies, which are extrapolated from a Gaussian smearing of 0.2 eV. Each energy had a search for lower electronic states. rev-vdW-DF2's also tested for a magnet, and the other methods have spin only where it found one. Free molecules and solids were relaxed in rev-vdW-DF2 too, in cells and meshes of their own, and each method has one cutoff for them and the slab. Atoms count as bonded within 1.22 times the sum of their covalent radii plus 0.1 Å, and hollows of different stacking aren't told apart. Wavenumbers are with the slab held still, so by the reduced mass the stretch of a bond to one of its atoms is too low, by up to about half where that atom is much the lighter.", "search": "The learned potential PET-MAD relaxed 112 starts, which were made by bringing the free molecule down onto the face, so a form that lies behind a barrier isn't among them. It then tried 96 changes to the lowest. Another learned potential relaxed 144 more starts. DFT relaxed 4 of the proposed structures.", "known_errors": ["Against 9 binding energies of H, O and small molecules on Ru, Rh and Ir, derived from measurements, the mean absolute error was 0.33 eV (29% of the mean size) in rev-vdW-DF2, 0.49 (43%) in r²SCAN+rVV10, 0.33 (29%) in optB88-vdW and 0.29 (25%) in RPBE. In rev-vdW-DF2, all of them were too strong. RPBE's error is mostly that of NH₃ and two alkanes, which it binds too weakly or not at all. In rev-vdW-DF2, 7 differences between them of over 0.2 eV (0.61 on average) were 25% off, and 100% had the right sign. So rev-vdW-DF2 missed our pass mark (0.2 eV and 25%, with differences under 50% off and 85% right in sign). Trends between faces are barely tested. No measured case had a halogen, a precursor or a large ligand, or was on Mo or a compound.", "A random 75 early fragments were searched again, about three times as hard and from another seed. In rev-vdW-DF2 that found a state over 0.1 eV lower (3% of a mean formation energy) in 6 of them, by at most 0.8 eV. The larger ones among them had had about 50 to 65 starts on PET-MAD, where later ones have 112."], "first_starts_that_became_something_else_on_PET-MAD": {"CH3CCHC(CH3)O* + SiCl3O*": 12, "SiClOC(CH3)(CHC(CH3)(O))* + 2 Cl*": 1}, "adsorption_energy_eV": {"reaction": "SiCl3OC(CH3)(CHC(CH3)(O))(g) → SiCl3OC(CH3)(CHC(CH3)(O))*", "rev-vdW-DF2": -3.35, "r²SCAN+rVV10": -3.5, "optB88-vdW": -3.62, "RPBE": -1.55, "range": "2.07 eV, 69% of their mean size (0.27 eV without RPBE)", "signs": "agree"}, "formation_energy_eV": {"reaction": "5 CH4(g) + 2 H2O(g) + SiH4(g) + 3 HCl(g) → SiCl3OC(CH3)(CHC(CH3)(O))* + 12 H2(g)", "rev-vdW-DF2": -0.84, "r²SCAN+rVV10": -0.47, "optB88-vdW": -1.34, "RPBE": 2.5, "range": "3.84 eV, 298% of their mean size (0.87 eV without RPBE)", "signs": "differ, but only by RPBE's"}, "desorption": {"about": "Whole, by detailed balance with an ideal gas, assuming that every collision sticks with no barrier, on 15 sites a nm². It may react sooner. The adsorbate's atoms vibrate harmonically on a rigid slab, with imaginary modes and those under 50 cm⁻¹ raised to that, which understates the entropy of what is loosely bound.", "°C": [200, 300, 400], "rev-vdW-DF2_zero_point_change_on_adsorbing_eV": -0.07, "free_energy_of_adsorption_at_10_Pa_eV": {"rev-vdW-DF2": [-1.92, -1.61, -1.31], "r²SCAN+rVV10": [-2.06, -1.76, -1.46], "optB88-vdW": [-2.19, -1.88, -1.58], "RPBE": [-0.11, 0.19, 0.49]}, "log10_rate_constant_per_s": {"rev-vdW-DF2": [-16.7, -10.5, -6.2], "r²SCAN+rVV10": [-18.2, -11.8, -7.3], "optB88-vdW": [-19.6, -12.9, -8.2], "RPBE": [2.5, 5.4, 7.3], "range": [22.1, 18.3, 15.5], "range_without_RPBE": [2.9, 2.4, 2.0]}}, "in_rev-vdW-DF2": {"bonded": "O to 1 Sc; C to 1 Sc (×2); C to 2 Sc; Cl to 1 Sc (×2)", "bonds_to_the_slab_Å": {"O6–Sc(s)": [2.05], "C7–Sc(s)": [2.46], "C9–Sc(s)": [2.45, 2.59], "C10–Sc(s)": [2.79], "Cl16–Sc(s)": [2.8], "Cl18–Sc(s)": [2.75]}, "own_bonds_Å": {"C1–C5": 1.51, "C5–O6": 1.32, "C5–C7": 1.4, "C7–C9": 1.48, "C9–C10": 1.52, "C9–O14": 1.5, "O14–Si15": 1.59, "Si15–Cl16": 2.1, "Si15–Cl17": 2.05, "Si15–Cl18": 2.09}, "bader_charge_e": -1.55, "bader_charges_e": {"C1": 0.02, "C5": 0.64, "O6": -1.22, "C7": -0.22, "C9": 0.03, "C10": -0.0, "O14": -1.4, "Si15": 2.9, "Cl16": -0.79, "Cl17": -0.73, "Cl18": -0.78}, "work_function_eV": {"clean": 2.94, "with_it": 3.11}, "d_band_centre_of_the_bonded_atoms_when_clean_eV": 1.38, "largest_move_of_a_slab_atom_Å": 0.29, "wavenumbers_cm-1": "35 46 61 77 81 85 101 130 148 159 179 182 187 197 209 229 255 283 298 322 370 390 449 469 499 531 547 591 674 680 853 933 969 994 1000 1031 1054 1149 1175 1330 1335 1350 1386 1408 1420 1468 1491 2760 2906 2921 2967 3009 3014 3040", "poses_and_their_eV_above_it_on_the_structures_mesh": [["O to 1 Sc; C to 1 Sc (×2); C to 2 Sc; Cl to 1 Sc (×2)", 0.0], ["O to 1 Sc (×2); C to 1 Sc (×2); C to 2 Sc; H to 1 Sc; Cl to 1 Sc (×2)", 0.12], ["C to 1 Sc (×2); O to 1 Sc (×2); Cl to 1 Sc", 0.14]], "structure_Å": "C1 0.00 0.00 3.25; H2 0.38 0.79 2.58; H3 -0.45 0.50 4.12; H4 0.84 -0.62 3.59; C5 -1.07 -0.80 2.55; O6 -2.07 -0.08 2.08; C7 -0.95 -2.19 2.53; H8 -0.06 -2.58 3.02; C9 -1.94 -3.20 2.07; C10 -3.34 -2.98 2.61; H11 -3.37 -3.21 3.69; H12 -4.14 -3.61 2.14; H13 -3.62 -1.92 2.47; O14 -1.61 -4.59 2.54; Si15 -0.50 -5.48 3.27; Cl16 1.51 -5.13 2.76; Cl17 -0.55 -5.31 5.32; Cl18 -0.90 -7.48 2.79; Sc(s) -2.51 0.74 0.25; Sc(s) -0.39 -2.40 0.14; Sc(s) -3.03 -4.36 0.20; Sc(s) 2.09 -5.58 0.06; Sc(s) -0.85 -7.71 0.05"}, "run_times": ["a search for a fragment's poses with the learned potential PET-MAD (106 atoms): 1,398 s on 16 vCPUs (AMD EPYC).", "relaxations with a learned potential, and not DFT (106 atoms): 37 s on one shared H100.", "rev-vdW-DF2 relaxation of a slab, 5 runs (88 to 106 atoms): 95 to 398 s each on 16 vCPUs (AMD EPYC, Intel Xeon).", "rev-vdW-DF2 single point on a slab, with a search for lower electronic states, 3 runs (88 to 106 atoms): 84 to 332 s each on 16 vCPUs (AMD EPYC, Intel Xeon).", "r²SCAN+rVV10 single point on a slab, with a search for lower electronic states, 2 runs (88 to 106 atoms): 126 to 240 s each on 16 vCPUs (AMD EPYC, Intel Xeon).", "optB88-vdW single point on a slab, with a search for lower electronic states, 2 runs (88 to 106 atoms): 48 to 57 s each on 16 vCPUs (Intel Xeon).", "RPBE single point on a slab, with a search for lower electronic states, 2 runs (88 to 106 atoms): 42 to 86 s each on 16 vCPUs (AMD EPYC, Intel Xeon).", "rev-vdW-DF2 force constants of an adsorbate by finite differences in the DFT code, 3 runs (106 atoms): 1,306 to 4,617 s each on 16 vCPUs (Intel Xeon)."]}